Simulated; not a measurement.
{"formula": "Mg5Sn2Si2", "space_group": "Cmce", "property": "Mössbauer parameters", "of": {"nucleus": "119Sn"}, "method": {"name": "r²SCAN", "program": "dft", "known_error": "In our tests its isomer shifts missed 27 measured ones by 0.12 mm/s on average, and its splittings were typically a quarter off, and too large for tin(II)."}, "notes": ["The parameters are for atoms at rest. Velocities are for the γ ray of 23.87 keV. The splitting has the sign of eQVzz, for the excited level's tabulated quadrupole moment Q of −132 mb (Stone, IAEA, INDC(NDS)-0833, 2021).", "The isomer shift is against CaSnO₃ or SnO₂, from the density at the nucleus by a straight line that is fitted to the measured shifts of 27 sites. How well it ranks similar crystals hasn't been tested.", "Spin–orbit coupling is left out, which can move the gradients at and beside Sn. In our tests it moved some heavy elements' by next to nothing, and Bi's in Bi₂Se₃ by over half."], "values": {"sites": {"Sn": {"isomer_shift_mm_per_s": 2.35, "quadrupole_splitting_mm_per_s": 1.56, "Vzz_1e21_V_per_m2": -18.7, "asymmetry": 0.26, "Vzz_axis": "along a"}}}, "structure": {"cell": {"a": 16.226, "b": 6.849, "c": 6.873}, "sites": [["Mg", "4a", 0, 0, 0], ["Mg", "16g", 0.121, 0.1797, 0.3198], ["Sn", "8d", 0.2335, 0, 0], ["Si", "8f", 0, 0.1217, 0.6221]], "relaxed_in": "r²SCAN", "starting_structure": "a calculated one from the Alexandria database"}, "ground_state": {"method": "r²SCAN", "program": "dft", "energy_above_hull_meV_per_atom": 102, "magnetic_order": "none"}, "notes_on_the_results": {"notes": ["By Löwdin's projections, Sn's valence shell holds 1.76 s and 3.48 p electrons, of which the p orbital along the axis of Vzz holds 1.44 electrons, and the two across it 1.02 each on average. These counts move charge from anions to cations, so they compare only between sites with like neighbours, and to about 0.03 electron. In our tests such counts followed large changes of a gradient, but not always those of about 10%. In a few test crystals an s electron was worth about +3.6 mm/s of shift, and a p electron −0.4."]}, "run_times": {"this_property": ["r²SCAN single point with electric field gradients, 2 runs (18 atoms): 11 s (270 k-points) and 20 s (480 k-points) on 16 vCPUs (Intel Xeon).", "r²SCAN single point (18 atoms, 270 k-points): 19 s on 16 vCPUs (Intel Xeon).", "Together these used 13 vCPU-minutes."]}}